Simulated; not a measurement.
{"formula": "La3MgPt8", "space_group": "R3m", "property": "relaxed structure and formation energy", "method": {"name": "r²SCAN", "program": "our DFT code", "known_error": "On alloys and other crystals with few anions or none in our tests, it missed measured formation enthalpies by 0.05 eV per atom and volumes by 1.5% on average. Its competing phases and elements may have used any of our builds. Put on one zero, their energies agreed within 0.13 meV per atom in nine of ten, but about one magnetic run in fifty ended in another state."}, "notes": ["A learned potential took the relaxation's first steps, and DFT finished it. No distortion of lower symmetry was looked for, except any that an order of spins or orbitals brings, so the crystal may be unstable against one.", "The values with spin–orbit coupling rest on a further run, with no atom moved. All the others leave it out. In our tests on six compounds, our DFT code and VASP differed by 0.01 eV per atom on average in the coupling's effect on the formation energy.", "The hull is built from a list of measured and predicted phases of these elements, in the same method. Most of those were relaxed by a learned potential and then loosely by DFT, which in a few left the potential's cell as it was.", "In our tests the cohesive energies of 22 transition metals missed by 0.4 eV per atom on average, and a compound carries its elements' errors in proportion.", "The states at the Fermi level are averaged over about 0.1 eV.", "A label such as La1 counts that element's sites, in the structure's order.", "The formation energy is relative to double hcp La, hcp Mg and fcc Pt.", "Our list of phases has no other structure of this formula, so none was compared."], "structure": {"cell": {"a": 5.478, "c": 26.811}, "sites": [["La", "3a", 0, 0, 0], ["La", "3a", 0, 0, 0.1279], ["La", "3a", 0, 0, 0.5119], ["Mg", "3a", 0, 0, 0.6368], ["Pt", "3a", 0, 0, 0.3162], ["Pt", "3a", 0, 0, 0.8168], ["Pt", "9b", 0.1675, 0.8325, 0.3991], ["Pt", "9b", 0.1673, 0.8327, 0.901]], "relaxed_in": "r²SCAN", "before_relaxation": {"source": "a calculated one from the Alexandria database", "space_group": "R3m", "cell": {"a": 5.504, "c": 26.98}, "sites": [["La", "3a", 0, 0, 0], ["La", "3a", 0, 0, 0.128], ["La", "3a", 0, 0, 0.5114], ["Mg", "3a", 0, 0, 0.6359], ["Pt", "3a", 0, 0, 0.3163], ["Pt", "3a", 0, 0, 0.8168], ["Pt", "9b", 0.1673, 0.8327, 0.3995], ["Pt", "9b", 0.1674, 0.8326, 0.9009]]}}, "values": {"formation_energy_eV_per_atom": -1.072, "energy_above_hull_meV_per_atom": 28, "cohesive_energy_eV_per_atom": 5.98, "band_gap_eV": 0.0, "states_at_fermi_level_per_eV_per_atom": 0.43, "unenhanced_sommerfeld_coefficient_mJ_per_K2_per_mol_of_atoms": 1.01, "density_g_per_cm3": 14.31, "volume_Å3_per_atom": 19.35, "magnetic_order": "none", "formation_energy_with_spin_orbit_eV_per_atom": -1.046, "band_gap_with_spin_orbit_eV": 0.0, "states_at_fermi_level_with_spin_orbit_per_eV_per_atom": 0.45, "dimensions_of_bonding": 3, "is_polar": true, "nearest_neighbours_Å": {"Pt–Pt": 2.7, "Mg–Pt": 3.01, "La–Pt": 3.09}, "neighbours": {"La1": "12 Pt (3 at 3.09, 3 at 3.20 and 6 at 3.26 Å), 3 Mg at 3.26 Å and 1 La at 3.43 Å", "La2": "12 Pt (6 at 3.21, 3 at 3.22 and 3 at 3.26 Å) and 4 La (1 at 3.43 and 3 at 3.44 Å)", "La3": "12 Pt (6 at 3.12, 3 at 3.25 and 3 at 3.42 Å), 1 Mg at 3.35 Å and 3 La at 3.44 Å", "Mg": "12 Pt (3 at 3.01, 3 at 3.18 and 6 at 3.31 Å) and 4 La (3 at 3.26 and 1 at 3.35 Å)", "Pt1": "6 Pt (3 at 2.70 and 3 at 2.73 Å), 3 Mg at 3.18 Å and 3 La at 3.20 Å [icosahedron]", "Pt2": "6 Pt at 2.76 Å and 6 La (3 at 3.22 and 3 at 3.25 Å) [icosahedron]", "Pt3": "6 Pt (3 at 2.73, 2 at 2.75 and 1 at 2.76 Å), 1 Mg at 3.01 Å and 5 La (2 at 3.21, 2 at 3.26 and 1 at 3.42 Å) [icosahedron]", "Pt4": "6 Pt at 2.70 to 2.76 Å, 4 La (1 at 3.09, 2 at 3.12 and 1 at 3.26 Å) and 2 Mg at 3.31 Å [icosahedron]"}, "lowest_mixture_of_other_formulas": [{"formula": "La7Pt16", "space_group": "I-42m", "share_of_atoms": 0.789, "formation_energy_eV_per_atom": -1.148, "structure_is_by_analogy": true}, {"formula": "MgPt", "space_group": "P4/mmm", "share_of_atoms": 0.167, "formation_energy_eV_per_atom": -0.912, "structure_is_by_analogy": true}, {"formula": "La2Pt7", "space_group": "R-3m", "share_of_atoms": 0.044, "formation_energy_eV_per_atom": -0.962, "structure_is_by_analogy": true}], "energy_above_that_mixture_meV_per_atom": 28}, "notes_on_the_results": {"notes": ["The relaxed crystal is itself among the listed phases, one from Alexandria.", "No lower state came from starting with parallel spins."]}, "run_times": {"relaxation_and_ground_state": ["The learned potential PET-MAD, first guess at the structure, which DFT may not use (12 atoms): 14 s on 4 vCPUs (AMD EPYC).", "Our DFT code, r²SCAN single point, 5 runs (12 atoms): from 18 s (49 k-points, spin-polarised) to 43 s (500 k-points) on 4 vCPUs (AMD EPYC), summing to 2.4 min.", "Our DFT code, r²SCAN relaxation (12 atoms, 196 k-points, 5 steps): 17 s on 16 vCPUs (AMD EPYC).", "Our DFT code, r²SCAN single point with band energies (12 atoms, 196 k-points, bands at 98 k-points): 17 s on 16 vCPUs (AMD EPYC).", "Our DFT code, r²SCAN single point with density of states (12 atoms, 108 k-points, 864-point k-mesh for the density of states): 14 s on 16 vCPUs (AMD EPYC).", "Our DFT code, r²SCAN+SOC single point with density of states (12 atoms, 108 k-points, 864-point k-mesh for the density of states): 41 s on 16 vCPUs (AMD EPYC).", "Together these used 34 vCPU-minutes."]}}